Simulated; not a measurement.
{"formula": "Tl3TiBr7", "space_group": "Cm", "property": "relaxed structure and formation energy", "method": {"name": "r²SCAN+rVV10", "program": "our DFT code"}, "notes": ["A learned potential took the relaxation's first steps, and DFT finished it. No distortion of lower symmetry was looked for, except any that an order of spins or orbitals brings, so the crystal may be unstable against one.", "The values with spin–orbit coupling rest on a further run, with no atom moved. All the others leave it out. In our tests on six compounds, our DFT code and VASP differed by 0.01 eV per atom on average in the coupling's effect on the formation energy.", "The hull is built from a list of measured and predicted phases of these elements, in the same method. Most of those were relaxed by a learned potential and then loosely by DFT, which in a few left the potential's cell as it was.", "In our tests the cohesive energies of 22 transition metals missed by 0.4 eV per atom on average, and a compound carries its elements' errors in proportion.", "Without spin–orbit coupling, which lowers free atoms of Tl, Pb, Bi and Po, the cohesive energy is too high.", "A label such as Tl1 counts that element's sites, in the structure's order.", "Our list of phases has no other structure of this formula, so none was compared.", "The gap of a halide in r²SCAN+rVV10 is typically 25 to 35% too narrow, by our tests."], "caution": "Some of these results are doubtful; see the notes after them.", "structure": {"cell": {"a": 11.247, "b": 9.346, "c": 8.398, "beta": 122.74}, "sites": [["Tl", "2a", 0, 0, 0], ["Tl", "4b", 0.0131, 0.3028, 0.5499], ["Ti", "2a", 0.5049, 0, 0.044], ["Br", "2a", 0.3323, 0, 0.1429], ["Br", "2a", 0.6843, 0, 0.9499], ["Br", "2a", 0.9913, 0, 0.6246], ["Br", "4b", 0.1424, 0.3043, 0.2757], ["Br", "4b", 0.3598, 0.1869, 0.7921]], "relaxed_in": "r²SCAN+rVV10", "before_relaxation": {"source": "a calculated one from the Alexandria database", "space_group": "Cm", "cell": {"a": 11.358, "b": 9.974, "c": 8.288, "beta": 118.21}, "sites": [["Tl", "2a", 0, 0, 0], ["Tl", "4b", 0.0147, 0.2896, 0.5414], ["Ti", "2a", 0.5021, 0, 0.0308], ["Br", "2a", 0.345, 0, 0.1662], ["Br", "2a", 0.6648, 0, 0.8935], ["Br", "2a", 0.9832, 0, 0.6235], ["Br", "4b", 0.1403, 0.3174, 0.2464], ["Br", "4b", 0.3625, 0.1787, 0.798]]}}, "values": {"formation_energy_eV_per_atom": -1.092, "energy_above_hull_meV_per_atom": 75, "cohesive_energy_eV_per_atom": 3.12, "band_gap_eV": 1.27, "gap_is_direct": true, "least_direct_gap_eV": 1.27, "density_g_per_cm3": 5.46, "volume_Å3_per_atom": 33.75, "magnetic_order": "none", "formation_energy_with_spin_orbit_eV_per_atom": -1.045, "band_gap_with_spin_orbit_eV": 1.26, "least_direct_gap_with_spin_orbit_eV": 1.26, "dimensions_of_bonding": 3, "is_polar": true, "nearest_neighbours_Å": {"Ti–Br": 2.49, "Tl–Br": 2.94}, "neighbours": {"Tl1": "7 Br at 3.10 to 3.46 Å", "Tl2": "7 Br (1 at 2.94 and 6 at 3.30 to 3.65 Å) and 1 Tl at 3.69 Å", "Ti": "6 Br at 2.49 to 2.54 Å [TiBr₆ octahedron, angles 87 to 94°]", "Br1, Br2 and Br5": "1 Ti at 2.49 to 2.54 Å and 3 Tl at 3.25 to 3.45 Å", "Br3": "3 Tl (2 at 2.94 and 1 at 3.10 Å)", "Br4": "1 Ti at 2.50 Å and 2 Tl at 3.32 and 3.46 Å"}, "lowest_mixture_of_other_formulas": [{"formula": "Tl2TiBr6", "space_group": "P2_1/c", "share_of_atoms": 0.818, "formation_energy_eV_per_atom": -1.214, "structure_is_from": "Alexandria"}, {"formula": "TlBr", "space_group": "Pm-3m", "share_of_atoms": 0.182, "formation_energy_eV_per_atom": -0.954, "structure_is_from": "the Materials Project"}], "energy_above_that_mixture_meV_per_atom": 75}, "notes_on_the_results": {"notes": ["The crystal's relaxation moved far from the starting structure.", "Through its 7 Br, each Tl shares edges with 6 Tl and 2 Ti, and corners with 2 Tl and 2 Ti. Through its 6 Br, Ti shares edges with 6 Tl, and corners with 6 Tl.", "The formation energy is relative to hcp Tl, ω-Ti (lower in r²SCAN+rVV10 than its usual form) and solid Br₂.", "No moments survive from a start with parallel spins.", "The band gap is direct, at Γ."], "on_the_method": {"known_error": "On compounds with a large volume per atom in our tests, it missed measured formation enthalpies by 0.06 eV per atom and volumes by 1.7% on average. Its competing phases and elements may have used any of our builds. Put on one zero, their energies agreed within 0.13 meV per atom in nine of ten, but about one magnetic run in fifty ended in another state."}}, "run_times": {"relaxation_and_ground_state": ["The learned potential PET-MAD, first guess at the structure, which DFT may not use (11 atoms): 14 s on 4 vCPUs (Intel Xeon).", "Our DFT code, r²SCAN+rVV10 single point, 2 runs (11 atoms): 13 s (18 k-points) and 18 s (24 k-points, spin-polarised) on 4 vCPUs (Intel Xeon).", "Our DFT code, r²SCAN+rVV10 relaxation, 2 runs (11 atoms): 13 s (24 k-points, 8 steps) and 14 s (100 k-points, 2 steps) on 16 vCPUs (Intel Xeon).", "Our DFT code, r²SCAN+rVV10 single point with band energies (11 atoms, 36 k-points, bands at 61 k-points): 16 s on 16 vCPUs (Intel Xeon).", "Our DFT code, r²SCAN+rVV10 single point with band energies (11 atoms, 36 k-points, bands at 21 k-points): 16 s on 4 vCPUs (Intel Xeon).", "Our DFT code, r²SCAN+rVV10+SOC single point with band energies (11 atoms, 18 k-points, bands at 9 k-points): 11 s on 16 vCPUs (Intel Xeon).", "Together these used 18 vCPU-minutes."]}}